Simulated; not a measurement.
{"formula": "Pt4In", "space_group": "I4/m", "property": "orbital make-up of the electronic states", "method": {"name": "r²SCAN, with Löwdin's projections of the states", "program": "our DFT code", "known_error": "In our tests on 61 crystals, our DFT code and VASP agreed within 0.05 eV on a centre and 1 point on a share nine times in ten, but another choice of orbitals often changes a share by 10 to 60% of itself, and typically moves a centre by 0.1 eV, or by 0.3 for an early metal's d and 0.7 for a metal's p."}, "notes": ["Our DFT code projects the states on free atoms' orbitals, made orthogonal by Löwdin's method, and our own script averages over energy, so counts and shares are approximate.", "A shell's centre is the mean energy of the middle 80% of its filled states, over all its element's atoms, and its marks are the means around their 10% and 90% points. Its count includes its share of the bonds, so a formally empty shell has one too.", "Energies are from the Fermi level, and states are counted down to −12 eV, or −17 for In 5s and In 5p. A shell may have gaps between its marks, so its centre is a mean and needn't be a level. Weight in a distant band can pull a mark far out, and the centre too.", "Densities of states are of both spins, and are converged to about 5%, except beside narrow peaks and in dips. Those at the Fermi level are averaged over about 0.1 eV, so beside a steep edge they take in its tail.", "The rest of the states lies in shells that aren't named, such as most elements' outer s, or in no orbital, as between the atoms. Most metals' empty p shells aren't projected on, so their neighbours' counts and shares take in part of that weight.", "These states are calculated without spin–orbit coupling, which would split In 5p and Pt 5d."], "structure": {"cell": {"a": 6.304, "c": 4.052}, "sites": [["Pt", "8h", 0.1966, 0.4015, 0], ["In", "2a", 0, 0, 0]], "relaxed_in": "r²SCAN", "starting_structure": "a calculated one from the Alexandria database"}, "values": {"filled_shells": {"Pt 5d": {"electrons_per_atom": 9.0, "centre_eV": -3.11, "lower_mark_eV": -5.6, "upper_mark_eV": -0.7}, "In 5s": {"electrons_per_atom": 1.1, "centre_eV": -7.13, "lower_mark_eV": -9.2, "upper_mark_eV": -2.6}, "In 5p": {"electrons_per_atom": 2.2, "centre_eV": -4.59, "lower_mark_eV": -7.4, "upper_mark_eV": -1.5}}, "states_at_the_fermi_level_per_eV_per_atom": 0.87, "mean_states_per_eV_per_atom_in_ranges_from_the_fermi_level": {"−1.5 to 0 eV": 1.12, "−0.3 to 0 eV": 1.44, "0 to 0.3 eV": 0.57, "0 to 1.5 eV": 0.41}, "shares_at_the_fermi_level_percent": {"Pt 5d": 90, "In 5p": 5, "In 5s": 1, "the rest": 4}, "states_at_the_fermi_level_per_eV_per_atom_of_its_element": {"Pt 5d": 0.98, "In 5s": 0.024, "In 5p": 0.21}}, "ground_state": {"method": "r²SCAN", "program": "our DFT code", "energy_above_hull_meV_per_atom": 62, "magnetic_order": "none"}, "notes_on_the_results": {"notes": ["Within 1.5 eV of the Fermi level the density of states, per eV and atom and averaged over about 0.1 eV, is highest (1.62) at −1.30 eV. Within 1.5 eV of the Fermi level it is lowest (0.34) at +1.45 eV."]}, "run_times": {"this_property": ["Our DFT code, r²SCAN single point with density of states (5 atoms, 10×10×10 k-mesh, 19×19×19 k-mesh for the density of states): 19 s on 16 vCPUs (AMD EPYC)."]}}